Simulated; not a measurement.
{"formula": "La5Ni2Cu", "space_group": "I4/mcm", "property": "electric field gradients and quadrupole couplings", "method": {"name": "r²SCAN", "program": "our DFT code", "known_error": "In our tests on 74 crystals, none a known magnet or with a U, 83 quadrupole couplings lay typically 10% from the measured ones, but small ones can be far off, and in four salts with nearly degenerate d orbitals Fe's Mössbauer splittings were mostly 1.6 to 3 times too large."}, "notes": ["The gradients are for atoms at rest. Vzz is the tensor's principal value of largest size. A coupling is the size of eQVzz/h, for the isotope's tabulated quadrupole moment Q (Stone, IAEA, INDC(NDS)-0833, 2021). A site's number counts its element's sites in the structure's order.", "The gradient at Ni is less sure than the known error says. In our repeats of gradients over 0.3 × 10²¹ V/m² that passed our other checks, our DFT code's and VASP's sizes differed by over a quarter at 17 of 48 sites of Ni and 12 of 44 of Ir, against 4% of all others.", "The gradients are those of the magnetic state, whose order, uneven filling of the orbitals or slight distortion can give a site a gradient or an asymmetry that the structure's symmetry forbids. Where it makes a site's atoms differ, the largest is given. An NQR line leaves out the hyperfine field of that order, which would split it."], "caution": "Some of these results are doubtful; see the notes after them.", "values": {"sites": {"La1": {"Vzz_1e21_V_per_m2": 1.57, "asymmetry": 0.0, "isotope": "139La", "quadrupole_coupling_size_MHz": 7.82, "highest_NQR_line_MHz": 1.68}, "La2": {"Vzz_1e21_V_per_m2": 6.88, "asymmetry": 0.22, "isotope": "139La", "quadrupole_coupling_size_MHz": 34.3, "highest_NQR_line_MHz": 7.31}, "Ni": {"Vzz_1e21_V_per_m2": -5.01, "asymmetry": 0.12, "isotope": "61Ni", "quadrupole_coupling_size_MHz": 19.6, "highest_NQR_line_MHz": 9.83}, "Cu": {"Vzz_1e21_V_per_m2": 0.74, "asymmetry": 0.0, "Vzz_axis": "along c (towards a neighbouring La)", "isotope": "63Cu", "quadrupole_coupling_size_MHz": 3.93, "highest_NQR_line_MHz": 1.97}}}, "structure": {"cell": {"a": 8.028, "c": 13.067}, "sites": [["La", "4c", 0, 0, 0], ["La", "16l", 0.1615, 0.6615, 0.1408], ["Ni", "8h", 0.383, 0.883, 0], ["Cu", "4a", 0, 0, 0.25]], "relaxed_in": "r²SCAN", "starting_structure": "a calculated one from the Alexandria database"}, "ground_state": {"method": "r²SCAN", "program": "our DFT code", "energy_above_hull_meV_per_atom": 55, "magnetic_order": "ferromagnetic"}, "notes_on_the_results": {"notes": ["By Löwdin's projections, Cu's d orbitals hold 9.70 electrons, and dxy + dx²−y² − (dxz + dyz)/2 − dz² is +0.01, with z along the axis of Vzz. These counts move charge from anions to cations, so they compare only between sites with like neighbours, and to about 0.03 electron. A positive imbalance makes Vzz more positive, but uneven p orbitals, which aren't counted, often outweigh it.", "At La1, La2 and Ni, a coarser mesh of k-points may change the gradient by up to a quarter, or by 0.04 × 10²¹ V/m² where it is small.", "The remaining notes are on the crystal's structure and ground state.", "DFT often gives a metal weak moments that the real one lacks, so this one's may not be real."]}, "run_times": {"this_property": ["Our DFT code, r²SCAN single point with electric field gradients, 2 runs (16 atoms, spin-polarised): 57 s (6×6×6 k-mesh) and 99 s (432 k-points) on 16 vCPUs (Intel Xeon).", "Our DFT code, r²SCAN single point (16 atoms, 6×6×6 k-mesh, spin-polarised): 48 s on 16 vCPUs (AMD EPYC).", "Together these used 54 vCPU-minutes."]}}